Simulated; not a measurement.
{"formula": "Pt3Cu2Au", "space_group": "P-3m1", "property": "orbital make-up of the electronic states", "method": {"name": "r²SCAN, with Löwdin's projections of the states", "program": "our DFT code", "known_error": "In our tests on 61 crystals, our DFT code and VASP agreed within 0.05 eV on a centre and 1 point on a share nine times in ten, but another choice of orbitals often changes a share by 10 to 60% of itself, and typically moves a centre by 0.1 eV, or by 0.3 for an early metal's d and 0.7 for a metal's p."}, "notes": ["Our DFT code projects the states on free atoms' orbitals, made orthogonal by Löwdin's method, and our own script averages over energy, so counts and shares are approximate.", "A shell's centre is the mean energy of the middle 80% of its filled states, over all its element's atoms, and its marks are the means around their 10% and 90% points. Its count includes its share of the bonds, so a formally empty shell has one too.", "Energies are from the Fermi level, and states are counted down to −12 eV. A shell may have gaps between its marks, so its centre is a mean and needn't be a level. Weight in a distant band can pull a mark far out, and the centre too.", "Densities of states are of both spins, and are converged to about 5%, except beside narrow peaks and in dips. Those at the Fermi level are averaged over about 0.1 eV, so beside a steep edge they take in its tail.", "The rest of the states lies in shells that aren't named, such as most elements' outer s, or in no orbital, as between the atoms. Most metals' empty p shells aren't projected on, so their neighbours' counts and shares take in part of that weight.", "These states are calculated without spin–orbit coupling, which would split Au 5d and Pt 5d."], "values": {"filled_shells": {"Pt 5d": {"electrons_per_atom": 9.1, "centre_eV": -3.21, "lower_mark_eV": -5.8, "upper_mark_eV": -0.7}, "Cu 3d": {"electrons_per_atom": 9.8, "centre_eV": -2.25, "lower_mark_eV": -4.0, "upper_mark_eV": -0.9}, "Au 5d": {"electrons_per_atom": 9.7, "centre_eV": -4.35, "lower_mark_eV": -6.6, "upper_mark_eV": -1.8}}, "states_at_the_fermi_level_per_eV_per_atom": 0.43, "mean_states_per_eV_per_atom_in_ranges_from_the_fermi_level": {"−1.5 to 0 eV": 1.42, "−0.3 to 0 eV": 0.56, "0 to 0.3 eV": 0.4, "0 to 1.5 eV": 0.34}, "shares_at_the_fermi_level_percent": {"Pt 5d": 66, "Cu 3d": 12, "Au 5d": 3, "the rest": 19}, "states_at_the_fermi_level_per_eV_per_atom_of_its_element": {"Pt 5d": 0.57, "Cu 3d": 0.15, "Au 5d": 0.074}}, "structure": {"cell": {"a": 2.757, "c": 13.261}, "sites": [["Pt", "1a", 0, 0, 0], ["Pt", "2d", "1/3", "2/3", 0.3149], ["Cu", "2d", "1/3", "2/3", 0.8418], ["Au", "1b", 0, 0, 0.5]], "relaxed_in": "r²SCAN", "starting_structure": "a calculated one from the Open Quantum Materials Database"}, "ground_state": {"method": "r²SCAN", "program": "our DFT code", "energy_above_hull_meV_per_atom": 24, "magnetic_order": "none"}, "notes_on_the_results": {"notes": ["Within 1.5 eV of the Fermi level the density of states, per eV and atom and averaged over about 0.1 eV, is highest (1.98) at −1.40 eV. Within 1.5 eV of the Fermi level it is lowest (0.30) at +1.30 eV."]}, "run_times": {"this_property": ["Our DFT code, r²SCAN single point with density of states (6 atoms, 675 k-points, 3,645-point k-mesh for the density of states): 11 s on 16 vCPUs (AMD EPYC)."]}}